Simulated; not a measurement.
{"title": "A matched pair for the selective deposition of Mo: MoOCl₄, with pyridine as the inhibitor, on TiN(100) and on SiO₂", "precursor": "MoOCl₄ [tetrachlorooxomolybdenum]", "inhibitor": "pyridine", "co-reactant": "H₂ [hydrogen]", "series": ["Selective deposition: each precursor, after pyridine, on two surfaces. The first is bare TiN(100), and the second is amorphous SiO₂ with 4.1 OH per nm²", "Selective deposition: MoOCl₄ [tetrachlorooxomolybdenum], after each inhibitor, on two surfaces. The first is bare TiN(100), and the second is amorphous SiO₂ with 4.1 OH per nm²"], "method": "Plane-wave PAW DFT, on periodic slabs. Learned potentials quenched any glass and proposed the poses and paths, and r²SCAN+rVV10 refined the lowest, so it gives the structures, bond lengths and charges. The other functionals' energies are single points on those structures, with hybrids only where the slab has a gap. A lower pose or path may exist, and only a few sorts of first reaction were searched. On a layer those were up to three sorts at what is left of the surface, and one attack on the inhibitor.", "known_errors": "Such calculations failed our test of whether they predict a measured selectivity. A kinetic rule, which we fixed beforehand, turned their energies into a call of growth on one surface, on the other, or with no selectivity. It was right for 22 of 50 published cases (44%), where always saying “no selectivity” is right for 25. Of the 25 selective cases it got 6 and had 3 backwards, and it called 9 of the other 25 selective. Where all the functionals agreed it was right for 19 of 38. On 24 further cases it got 11, as does that same guess. This tests the slabs, the energies and that rule together, and says nothing of any one energy's accuracy. The simpler comparisons of rates that are given here weren't tested themselves, and neither they nor the methods' agreement should be read as a forecast of whether or where a film grows. Each surface is one small, ideal patch, which is taken to stay as it is. A rate is that of the most reactive site that was found, however scarce, so a face with few such sites can seem as reactive as one with many. Steps, grain boundaries, dirt, later reactions, the precursor's decomposition in the gas and the growth of nuclei are left out, so a ratio of first steps' rates isn't a film's selectivity. This method's transition states missed our check against measurements: r²SCAN+rVV10 put 18 of 19, mostly of small molecules on silicon and metals, lower against the gas than experiments do, and was off by 0.38 eV on average (76% of their mean size, or 3.7 decades in a rate at 250 °C), and rev-vdW-DF2 by 0.30 eV (59%). A second check judged r²SCAN+rVV10's mean errors by pass marks that we fixed beforehand. Its measurements are mostly of small molecules, and its desorptions mostly of weakly bound ones, near 200 K. The 55 free-energy barriers to desorption from metals were 22% off, mostly too high, which passes, but is no better than guessing one value for all (rev-vdW-DF2 was 30% off, mostly too low, and misses). Without Au and Ag r²SCAN+rVV10's error is 32%, which would miss. The 31 on bare oxides and graphite were 18% off, which passes (rev-vdW-DF2 was 29% off, and misses). The 20 prefactors of desorption were 1.5 decades off, mostly too high, which only just passes, but is no better than guessing one value for all. The 16 free-energy barriers to a first reaction on metals were 26% off, mostly too low, which misses (rev-vdW-DF2 was 26% off, mostly too low, and misses). The 14 free-energy barriers to a layer's decomposition on metals were 51% off, mostly too high, which misses, and is no better than guessing one value for all (rev-vdW-DF2 was 50% off, and misses). The worst was four times too high, in a perfect layer that left its fragments no free site, and 3 more layers gave no value. The 10 chances that a precursor reacts at a collision were 4.2 decades off, too high in 8, which misses, and is no better than guessing one value for all (rev-vdW-DF2 was 4.0 decades off, too high in 8, and misses). About half of those references are our estimates from the dose that saturates a face, whereas the calculation is for its best site. The 12 chances that H₂ or CH₄ reacts at a collision with a metal were 1.6 decades off, too high in 12, which passes (rev-vdW-DF2 was 1.0 decades off, too high in 10, and passes). The 43 full layers' densities were 27% off, which misses. On metals the outcome was right for 42 of 43 molecules that react on heating, and 18 of 27 that leave whole, which misses. Another 5 of its slowest cases hadn't ended. No rate was checked for a precursor of Mo, Ru or Hf, on a native oxide, or for any precursor on a layer. The SiO₂ slab isn't in its lowest form. The values here count from the slab as it was prepared, unless they say otherwise.", "definitions": "Energies are electronic ones, in eV, with no zero-point term. A binding energy, a top and a reaction energy count from the surface and the molecule apart, and are negative where they lie lower. A reaction's top is its highest saddle, or what stands in for one, and its products may lie higher still. Its barrier is that top above the whole molecule's bound state, as it's given. No barrier was searched between that state and the gas or a path's start, so the desorption barrier is taken as the binding's size. A reaction's values are those of the site where its path was followed, and its product may lie lower at another. A table of the fastest reaction's rates takes each method's own fastest at each temperature. But on a layer each reaction's way in from the gas was followed too, and gives the top where it's the harder step. A layer's loss counts from the intact layer, with any co-reactant apart. It's that of one of the better-held molecules, so a weaker one may go sooner, and the last ones later. A method that has no value for it is given r²SCAN+rVV10's in the fates. Those and the uptakes are a freshly dosed layer's, before any co-reactant. A star marks what is bound to the surface, and ·H a molecule or ligand that has taken up a hydrogen.", "rates": {"about": "Rates are by transition-state theory, from each named method's energies on r²SCAN+rVV10's structures, with a value for each temperature. The spread is the range of the methods' logarithms. rev-vdW-DF2 and optB88-vdW are close kin, so their agreement shows little. Gases are ideal, with their translation, rigid rotation, symmetry number and spin. Calculated vibrations are r²SCAN+rVV10's harmonic ones, of the whole molecule and of the surface's light atoms that it engages. A small imaginary one counts as real, and any under 50 cm⁻¹ is raised to that. Vibrations from the clean face are r²SCAN+rVV10's harmonic ones for the same sort of state without the inhibitor, so they leave out any entropy that crowding takes. Estimated vibrations come from a rule of ours, which turns a gas's rigid motions into soft vibrations and is fitted to calculated ones, so their prefactors are only typical ones. On 919 calculated states, most of them outside that fit, it misses the free energy's thermal part by 12% on average (about 13-fold in a rate at 280 °C), and by far more with bulky ligands, so it's shifted to match a like calculated state where there is one. Every site is taken to cover 0.2 nm², to match the calculated one, to ignore its neighbours and to trap each molecule that strikes it while it's empty. Desorption follows from that by detailed balance. “At once” marks a constant over kT/h, about 10¹³ s⁻¹, where this theory fails and no spread is given. A reaction's rate is how fast an unreacted site is converted for good, if that were its only reaction. A product can fall back until its by-product leaves, or until a further step uses it up, which is assumed to take a second. Only the time that a site spends unreacted is counted, so a rate can exceed that step's. A layer's group that leaves as a molecule counts as lost only once it's in the gas. An H atom that splits off an arriving molecule on a metal is assumed not to return. The rate includes the wait for a molecule, so it can't exceed the collisions, and methods that all reach that limit may still differ on the barrier. Tunnelling, other conformers and a weakly bound molecule's free gliding are left out, so the spread isn't the whole error. These are single steps on an ideal face, and not rates of growth.", "celsius": [250, 400, 550], "pressures_Pa": {"precursor": 10, "inhibitor": 100, "co-reactant": 100}}, "surfaces": {"TiN(100)": {"is": "bare TiN(100)", "work_function_eV": {"r²SCAN+rVV10": 2.79}}, "SiO₂": {"is": "amorphous SiO₂ with 4.1 OH per nm²", "note": "This is one patch of 1.5 nm² of one glass, whose sites differ from each other and from other patches'. It has strained small rings, and hollows about 5 Å deep.", "slab's_band_edges_from_the_vacuum_eV": {"r²SCAN+rVV10": {"highest_filled": -8.15, "lowest_empty": -1.93}, "HSE06-D3(BJ)": {"highest_filled": -9.09, "lowest_empty": -1.75}}}}, "precursor_on_the_clean_surfaces": {"TiN(100)": {"cell": "1.16 nm², 104 atoms before the gas, 3×3 k-points and 540 eV", "doubts": ["Some of these results are doubtful; see the notes after them."], "whole_molecule": {"held_by": "1 bond between its O and the face's Ti, 3 bonds between its Cl and the face's Ti and 1 bond between its Mo and the face's N", "shortest_distances_Å": {"its O to the face's Ti": 1.75, "its Cl to the face's Ti": 2.41, "its Mo to the face's N": 2.2}, "its_most_stretched_bond": "Mo–O, by 22%", "bader_charge_of_the_bound_molecule_e": -1.71, "binding_energy_eV": {"r²SCAN+rVV10": -6.12, "rev-vdW-DF2": -5.04, "optB88-vdW": -5.32, "spread": "1.08 eV (18%)"}, "vibrations": "calculated", "desorption": {"log10_prefactor_per_second_at_400_C": 18.3, "log10_rate_constant_per_second": {"r²SCAN+rVV10": [-39.4, -26.5, -18.4], "rev-vdW-DF2": [-29.1, -18.5, -11.8], "optB88-vdW": [-31.7, -20.5, -13.5], "spread": [10.3, 8.0, 6.6]}}}, "fastest_reaction_by_r²SCAN+rVV10_at_400_C": {"equation": "MoOCl₄ → MoOCl₃* + Cl*", "doubts": ["Some of these results are doubtful; see the notes after them."], "sort": "scission of its Mo–Cl bond", "lengths_at_its_top_Å": {"Mo–Cl, parting": 3.35}, "bader_charge_of_the_gas's_atoms_at_its_end_e": -2.06, "barrier_eV": {"r²SCAN+rVV10": 0.66, "rev-vdW-DF2": 0.57, "optB88-vdW": 0.55, "spread": "0.11 eV (17%)"}, "top_eV": {"r²SCAN+rVV10": -5.46, "rev-vdW-DF2": -4.47, "optB88-vdW": -4.76, "spread": "0.99 eV (18%)"}, "reaction_energy_eV": {"r²SCAN+rVV10": -6.42, "rev-vdW-DF2": -5.38, "optB88-vdW": -5.67, "spread": "1.04 eV (16%)"}, "vibrations": "calculated", "log10_prefactor_per_second_at_400_C": 12.6, "notes_on_the_results": {"doubts": ["By r²SCAN+rVV10 at 400 °C its product mostly falls back, so its rate rests on the assumed further step, and would be higher if that is quicker."]}}, "log10_rate_of_the_fastest_reaction_per_site_per_second": {"r²SCAN+rVV10": [2.8, 2.1, 1.7], "rev-vdW-DF2": [3.1, 2.4, 2.0], "optB88-vdW": [3.2, 2.5, 2.1], "spread": [0.4, 0.4, 0.4]}, "notes_on_the_results": {"doubts": ["The bound molecule has a bond far longer than in the gas (Mo–O, by 22%), so it's only loosely called whole."]}}, "SiO₂": {"cell": "1.45 nm², 101 atoms before the gas, 1×1 k-points and 540 eV", "whole_molecule": {"held_by": "1 bond between its Mo and the face's O and 1 hydrogen bond between its Cl and the face's H", "shortest_distances_Å": {"its Mo to the face's O": 2.42, "its Cl to the face's H": 2.36}, "its_most_stretched_bond": "Mo–Cl, by 4%", "bader_charge_of_the_bound_molecule_e": -0.02, "binding_energy_eV": {"r²SCAN+rVV10": -0.96, "rev-vdW-DF2": -0.78, "optB88-vdW": -0.95, "HSE06-D3(BJ)": -0.97, "ωB97M-V": -0.99, "spread": "0.21 eV (22%)"}, "vibrations": "calculated", "desorption": {"log10_prefactor_per_second_at_400_C": 17.2, "log10_rate_constant_per_second": {"r²SCAN+rVV10": [9.2, 11.0, 12.1], "rev-vdW-DF2": [10.9, 12.3, 13.2], "optB88-vdW": [9.3, 11.0, 12.1], "HSE06-D3(BJ)": [9.0, 10.9, 12.0], "ωB97M-V": [8.9, 10.7, 11.9], "spread": [2.0, 1.6, 1.3]}}}, "fastest_reaction_by_r²SCAN+rVV10_at_400_C": {"equation": "O–H* + MoOCl₄ → O–MoOCl₃* + HCl", "doubts": ["Some of these results are doubtful; see the notes after them."], "sort": "exchange of its Cl with the face's O–H", "lengths_at_its_top_Å": {"O–Mo, forming": 3.18}, "barrier_eV": {"r²SCAN+rVV10": 0.66, "rev-vdW-DF2": 0.58, "optB88-vdW": 0.61, "HSE06-D3(BJ)": 0.63, "ωB97M-V": 0.68, "spread": "0.10 eV (15%)"}, "top_eV": {"r²SCAN+rVV10": -0.3, "rev-vdW-DF2": -0.2, "optB88-vdW": -0.33, "HSE06-D3(BJ)": -0.34, "ωB97M-V": -0.31, "spread": "0.14 eV (47%)"}, "reaction_energy_with_the_by_product_in_the_gas_eV": {"r²SCAN+rVV10": 0.03, "rev-vdW-DF2": 0.08, "optB88-vdW": -0.03, "HSE06-D3(BJ)": -0.04, "ωB97M-V": -0.06, "spread": "0.14 eV"}, "the_same_with_the_product_settled_to_a_lower_form_which_the_rates_do_not_use_eV": {"r²SCAN+rVV10": -0.5, "rev-vdW-DF2": -0.35, "optB88-vdW": -0.5, "HSE06-D3(BJ)": -0.54, "ωB97M-V": -0.63, "spread": "0.28 eV (56%)"}, "desorption_barrier_of_the_by_product_eV": {"r²SCAN+rVV10": 0.5, "rev-vdW-DF2": 0.4, "optB88-vdW": 0.44, "HSE06-D3(BJ)": 0.42, "ωB97M-V": 0.36, "spread": "0.14 eV (28%)"}, "vibrations": "calculated", "log10_prefactor_per_second_at_400_C": 13.0, "notes_on_the_results": {"doubts": ["Its top is that of an earlier step, on the one way that DFT traced back from its path's start, and another way might be lower."]}}, "log10_rate_of_the_fastest_reaction_per_site_per_second": {"r²SCAN+rVV10": [1.4, 1.0, 0.8], "rev-vdW-DF2": [0.5, 0.3, 0.2], "optB88-vdW": [1.8, 1.3, 1.0], "HSE06-D3(BJ)": [1.9, 1.4, 1.1], "ωB97M-V": [1.6, 1.1, 0.9], "spread": [1.4, 1.1, 0.9]}, "other_reactions": [{"equation": "O–H* + MoOCl₄ → O–MoCl₄(OH)*", "doubts": ["Some of these results are doubtful; see the notes after them."], "r²SCAN+rVV10": {"top_eV": -0.11, "reaction_energy_eV": -0.13}, "notes_on_the_results": {"doubts": ["At 400 °C its product mostly falls back.", "Its product is only a shoulder just past the saddle, and no settled form of it was found."]}}]}}, "inhibitor_on_the_clean_surfaces": {"TiN(100)": {"cell": "1.16 nm², 104 atoms before the gas, 3×3 k-points and 510 eV", "whole_molecule": {"held_by": "1 bond between its N and the face's Ti and 1 bond between its C and the face's Ti", "shortest_distances_Å": {"its N to the face's Ti": 2.06, "its C to the face's Ti": 2.26}, "its_most_stretched_bond": "C–C, by 6%", "bader_charge_of_the_bound_molecule_e": -1.06, "binding_energy_eV": {"r²SCAN+rVV10": -1.34, "rev-vdW-DF2": -0.94, "optB88-vdW": -1.07, "spread": "0.40 eV (30%)"}, "vibrations": "calculated", "desorption": {"log10_prefactor_per_second_at_400_C": 17.9, "log10_rate_constant_per_second": {"r²SCAN+rVV10": [5.6, 8.4, 10.1], "rev-vdW-DF2": [9.5, 11.4, 12.5], "optB88-vdW": [8.2, 10.4, 11.7], "spread": [3.9, 3.0, 2.4]}}}, "fastest_reaction_by_r²SCAN+rVV10_at_400_C": {"equation": "pyridine → C₅H₄N* + H*, by C–H scission, on the face's metal atoms", "doubts": ["Some of these results are doubtful; see the notes after them."], "sort": "scission of one of its C–H bonds on the face's metal atoms", "lengths_at_its_top_Å": {"C–H, parting": 1.75}, "bader_charge_of_the_gas's_atoms_at_its_end_e": -1.12, "barrier_eV": {"r²SCAN+rVV10": 1.31, "rev-vdW-DF2": 1.15, "optB88-vdW": 1.15, "spread": "0.16 eV (12%)"}, "top_eV": {"r²SCAN+rVV10": -0.03, "rev-vdW-DF2": 0.21, "optB88-vdW": 0.08, "spread": "0.24 eV"}, "reaction_energy_eV": {"r²SCAN+rVV10": -0.69, "rev-vdW-DF2": -0.35, "optB88-vdW": -0.56, "spread": "0.34 eV (49%)"}, "vibrations": "calculated", "log10_prefactor_per_second_at_400_C": 14.3, "notes_on_the_results": {"doubts": ["By r²SCAN+rVV10 at 400 °C its H could return within a second, so its rate holds only if that H is carried off."]}}, "log10_rate_of_the_fastest_reaction_per_site_per_second": {"r²SCAN+rVV10": [2.1, 2.1, 2.0], "rev-vdW-DF2": [0.0, 0.3, 0.6], "optB88-vdW": [1.3, 1.3, 1.4], "spread": [2.1, 1.8, 1.4]}, "other_reactions": [{"equation": "pyridine → C₅H₄N* + H*, by C–H scission, with the H going to the face's N", "r²SCAN+rVV10": {"top_eV": 0.07, "reaction_energy_eV": -0.17}, "notes_on_the_results": {"doubts": ["At 400 °C its product mostly falls back."]}}]}, "SiO₂": {"cell": "1.45 nm², 101 atoms before the gas, 1×1 k-points and 540 eV", "whole_molecule": {"held_by": "1 hydrogen bond between its N and the face's H", "shortest_distances_Å": {"its N to the face's H": 1.55}, "bader_charge_of_the_bound_molecule_e": 0.1, "binding_energy_eV": {"r²SCAN+rVV10": -1.17, "rev-vdW-DF2": -1.15, "optB88-vdW": -1.32, "HSE06-D3(BJ)": -1.28, "ωB97M-V": -1.12, "spread": "0.20 eV (17%)"}, "vibrations": "calculated", "desorption": {"log10_prefactor_per_second_at_400_C": 16.5, "log10_rate_constant_per_second": {"r²SCAN+rVV10": [6.3, 8.6, 10.0], "rev-vdW-DF2": [6.5, 8.8, 10.2], "optB88-vdW": [4.9, 7.5, 9.1], "HSE06-D3(BJ)": [5.3, 7.8, 9.4], "ωB97M-V": [6.7, 9.0, 10.3], "spread": [1.8, 1.5, 1.2]}}}, "reactions": "None was found, of the sorts that are searched."}}, "inhibitor_layers": {"TiN(100)": {"form": "a layer of C₅H₄N from pyridine, held by C–Ti and N–Ti bonds (pyridine → C₅H₄N* + ½ H₂)", "doubts": ["Some of these results are doubtful; see the notes after them."], "molecules_in_the_cell": 8, "molecules_per_nm2": 4.5, "height_Å": 5.4, "bonds_to_the_face": {"C–Ti": {"for_each_molecule": 1.0, "mean_Å": 2.22}, "N–Ti": {"for_each_molecule": 1.0, "mean_Å": 2.19}}, "share_of_the_face_hidden_from_above": 0.89, "widest_opening_from_above_Å": 1.6, "widest_opening_with_one_missing_Å": 2.1, "energy_of_adding_the_first_eV": {"r²SCAN+rVV10": -0.8, "rev-vdW-DF2": -0.61, "optB88-vdW": -0.74, "spread": "0.19 eV (24%)"}, "loss_by_H₂": {"equation": "C₅H₄N* + H₂ → pyridine + H*", "top_eV": {"r²SCAN+rVV10": 0.47, "rev-vdW-DF2": 0.5, "optB88-vdW": 0.54, "spread": "0.07 eV (15%)"}, "reaction_energy_with_the_by_product_in_the_gas_eV": {"r²SCAN+rVV10": 0.79, "rev-vdW-DF2": 0.69, "optB88-vdW": 0.88, "spread": "0.19 eV (24%)"}, "vibrations": "calculated", "log10_rate_per_molecule_per_second": {"r²SCAN+rVV10": [-1.1, 0.0, 0.6], "rev-vdW-DF2": [-1.3, -0.2, 0.4], "optB88-vdW": [-1.7, -0.5, 0.2], "spread": [0.6, 0.5, 0.4]}}, "notes_on_the_results": {"doubts": ["The program warned of the cell with 1 molecule (density in vacuum).", "The program warned of the cell with 2 molecules (density in vacuum).", "The program warned of the cell with 3 molecules (density in vacuum).", "The program warned of the cell with 4 molecules (density in vacuum).", "The program warned of the cell with 5 molecules (density in vacuum).", "The program warned of the cell with 6 molecules (density in vacuum).", "The program warned of the cell with 7 molecules (density in vacuum).", "The program warned of the cell with 8 molecules (density in vacuum).", "The program warned of the cell with 9 molecules (density in vacuum).", "The program warned of the layer with a hole (density in vacuum)."]}}, "SiO₂": {"form": "a layer of whole pyridine molecules (pyridine → pyridine*)", "doubts": ["Some of these results are doubtful; see the notes after them."], "molecules_in_the_cell": 3, "molecules_per_nm2": 2.1, "height_Å": 2.8, "hydrogen_bonds": {"the face's O–H to its N": {"for_each_molecule": 1.0, "mean_Å": 1.63}}, "share_of_the_face_hidden_from_above": 0.55, "widest_opening_from_above_Å": 5.6, "widest_opening_with_one_missing_Å": 5.7, "face's_protons_left_in_the_cell": {"O–H": 6}, "energy_of_adding_the_first_eV": {"r²SCAN+rVV10": -1.17, "rev-vdW-DF2": -1.15, "optB88-vdW": -1.32, "HSE06-D3(BJ)": -1.28, "ωB97M-V": -1.12, "spread": "0.20 eV (17%)"}, "notes_on_the_results": {"doubts": ["By r²SCAN+rVV10 this form wouldn't be taken up in 100 s at 100 Pa and then stay for a second, between 100 and 300 °C, so the layer may not form.", "The layer that we call full hides 55% of the face, not counting the face's own groups, and has an opening 5.6 Å wide. One more molecule can be added, and only our criterion on its energy stops the layer there."]}}}, "precursor_on_a_full_layer": {"TiN(100)": {"cell": "1.78 nm², with 240 atoms in the slab and its layer, 2×2 k-points and a cutoff of 540 eV", "doubts": ["Some of these results are doubtful; see the notes after them."], "not_searched": ["The products of an attack at the N that anchors the inhibitor, with a ligand going to the face's Ti didn't keep their bonds as DFT relaxed them."], "whole_molecule": {"held_by": "the charge that it has traded with the surface, with no bond or hydrogen bond, going by distances", "shortest_distances_Å": {"its Cl to an inhibitor's H": 2.6}, "height_of_its_Mo_above_the_undisturbed_layer's_highest_heavy_atom_Å": 2.1, "bader_charge_of_the_bound_molecule_e": -0.91, "binding_energy_eV": {"r²SCAN+rVV10": -2.77, "rev-vdW-DF2": -2.27, "optB88-vdW": -2.55, "spread": "0.50 eV (18%)"}, "vibrations": "estimated", "desorption": {"log10_prefactor_per_second_at_400_C": 16.6, "log10_rate_constant_per_second": {"r²SCAN+rVV10": [-8.7, -3.1, 0.5], "rev-vdW-DF2": [-3.9, 0.7, 3.6], "optB88-vdW": [-6.6, -1.4, 1.8], "spread": [4.8, 3.8, 3.1]}}}, "fastest_reaction_by_r²SCAN+rVV10_at_400_C": {"equation": "MoOCl₄ → MoOCl₃* + Cl*", "doubts": ["Some of these results are doubtful; see the notes after them."], "sort": "scission of its Mo–Cl bond", "lengths_at_its_top_Å": {"Mo–Cl, parting": 3.11}, "barrier_eV": {"r²SCAN+rVV10": 0.87, "rev-vdW-DF2": 0.97, "optB88-vdW": 0.91, "spread": "0.10 eV (11%)"}, "top_eV": {"r²SCAN+rVV10": -1.9, "rev-vdW-DF2": -1.3, "optB88-vdW": -1.64, "spread": "0.60 eV (32%)"}, "reaction_energy_eV": {"r²SCAN+rVV10": -2.62, "rev-vdW-DF2": -2.0, "optB88-vdW": -2.35, "spread": "0.62 eV (24%)"}, "vibrations": "from the clean face and estimated", "log10_prefactor_per_second_at_400_C": 10.9, "notes_on_the_results": {"doubts": ["By r²SCAN+rVV10 at 400 °C its product mostly falls back, so its rate rests on the assumed further step, and would be higher if that is quicker.", "Its product has a MoOCl₃ with no bond to the face or the layer. Whether that would stay wasn't calculated."]}}, "note_on_the_rates": "They take the molecule to wait as the bound ion, whose coverage isn't known. An empty site's rate, which is an upper limit, has a log10 of 3.9 at 400 °C in r²SCAN+rVV10.", "log10_rate_of_the_fastest_reaction_per_site_per_second": {"r²SCAN+rVV10": [-3.2, -2.9, -2.7], "rev-vdW-DF2": [-4.3, -3.7, -3.5], "optB88-vdW": [-3.7, -3.3, -3.0], "spread": [1.1, 0.8, 0.8]}, "notes_on_the_results": {"doubts": ["The bound precursor is partly or wholly an ion, with no bond to the face or the layer. Such ions repel, so this binding holds only for about one to a cell, and doesn't show that they would fill the sites. No hybrid checked that transfer of charge, which semilocal functionals tend to overstate."]}}, "SiO₂": "It wasn't calculated, since this layer isn't shown to stay at any of these temperatures, by any of the methods."}, "precursor_on_a_layer_with_one_molecule_missing": {"TiN(100)": {"cell": "1.78 nm², with 230 atoms in the slab and its layer, 2×2 k-points and a cutoff of 540 eV", "not_searched": ["No further reaction was searched, since in the learned potential the precursor reacts freely with the face itself."], "whole_molecule": {"held_by": "bonding of its Cl to the face's Ti", "shortest_distances_Å": {"its Cl to the face's Ti": 2.53}, "height_of_its_Mo_above_the_undisturbed_layer's_highest_heavy_atom_Å": -0.2, "bader_charge_of_the_bound_molecule_e": -1.15, "binding_energy_eV": {"r²SCAN+rVV10": -3.06, "rev-vdW-DF2": -2.42, "optB88-vdW": -2.81, "spread": "0.64 eV (21%)"}, "vibrations": "estimated", "desorption": {"log10_prefactor_per_second_at_400_C": 18.3, "log10_rate_constant_per_second": {"r²SCAN+rVV10": [-9.9, -3.5, 0.4], "rev-vdW-DF2": [-3.7, 1.2, 4.3], "optB88-vdW": [-7.4, -1.6, 2.0], "spread": [6.2, 4.7, 3.9]}}}, "fastest_reaction_by_r²SCAN+rVV10_at_400_C": {"equation": "MoOCl₄ → MoOCl₃* + Cl*", "doubts": ["Some of these results are doubtful; see the notes after them."], "sort": "scission of its Mo–Cl bond", "reaction_energy_eV": {"r²SCAN+rVV10": -2.74, "rev-vdW-DF2": -2.09, "optB88-vdW": -2.45, "spread": "0.65 eV (24%)"}, "vibrations": "from the clean face and estimated", "notes_on_the_results": {"doubts": ["Its energy rises all the way to its products, with no transition state. By r²SCAN+rVV10 at 400 °C its product mostly falls back, so its rate rests on the assumed further step, and would be higher if that is quicker."]}}, "log10_rate_of_the_fastest_reaction_per_site_per_second": {"r²SCAN+rVV10": [-3.1, -2.4, -2.0], "rev-vdW-DF2": [-3.2, -2.5, -2.5], "optB88-vdW": [-3.5, -2.7, -2.2], "spread": [0.4, 0.3, 0.5]}}, "SiO₂": "It wasn't calculated, since this layer isn't shown to stay at any of these temperatures, by any of the methods."}, "comparison": {"about": "These are calculated steps on ideal slabs, and no forecast of whether or where a film grows, even where the methods agree. A rule that we built on such steps called 22 of 50 published cases of selective deposition rightly (44%), where always saying “no selectivity” gets 25. What follows comes from the same states as the rates above. The precursor's uptake is how often an empty site gains it for at least a second. Where the bound molecule stays that long, every collision is assumed to count, less any that a calculated saddle before that state turns back. Otherwise it's the collisions times the chance of its likeliest reaction that leaves its central atom there. It has a range where a product can fall back or carry that atom off, or where the whole molecule, if it ignored its neighbours, would fill most sites but leaves within a second, as the further step that uses that state up takes a second or no time. Where r²SCAN+rVV10 has a by-product leave within that second, its calculated exit is the further step, and gives no range. By our own criterion the inhibitor stays where a lone molecule takes the layer's form within 100 s at 100 Pa, and then can't return to the gas within a second. A form that loses an H to a metal, or an acidic one to a bare metallic nitride's N or a metal's adsorbed O (whose hop to the metal is assumed), stays instead unless it's over 0.2 eV uphill in free energy, with that H adsorbed or gone as H₂ at 0.1 Pa, and always where we lack the H's energy. The layer is then taken to be complete, unless heat removes one of its molecules, or takes one over the top of a scission on a metal (other than a β hydrogen's), within a second, which may only thin it, and the precursor then has no rate. Nor has it where a form that wouldn't last crosses such a top, or loses one of two fragments other than H, sooner than it returns to the gas. Otherwise, where no form stays the surface is taken to be clean, though a few molecules may still break there, and where only another form does, whose layer wasn't calculated, the precursor has no rate. A layer is full by our own cut-off on what a further molecule gains, and a missing molecule's site is as it was before the inhibitor came. Further bonds, cross-links and reactions of a molecule's leftover ligands are left out, and only a few sorts of loss were searched. A form that has given off a by-product is assumed not to return, though on a hydroxylated oxide it might, by taking a neighbouring OH's proton.", "the_inhibitor's_fate": {"TiN(100)": {"note": "These leave out its decomposition, which has no calculated rate.", "r²SCAN+rVV10": ["stays unless it decomposes", "stays unless it decomposes", "stays but may not fill its layer"], "rev-vdW-DF2": ["stays unless it decomposes", "stays but may not fill its layer", "stays only if its by-product can't return"], "optB88-vdW": ["stays unless it decomposes", "stays unless it decomposes", "stays but may not fill its layer"]}, "SiO₂": {"r²SCAN+rVV10": ["doesn't stay", "doesn't stay", "doesn't stay"], "rev-vdW-DF2": ["doesn't stay", "doesn't stay", "doesn't stay"], "optB88-vdW": ["doesn't stay", "doesn't stay", "doesn't stay"], "HSE06-D3(BJ)": ["doesn't stay", "doesn't stay", "doesn't stay"], "ωB97M-V": ["doesn't stay", "doesn't stay", "doesn't stay"]}}, "log10_of_the_precursor's_uptake_on_TiN(100)_over_that_on_SiO₂": {"without the inhibitor": {"r²SCAN+rVV10": [2.7, 3.1, 3.3], "rev-vdW-DF2": [3.6, 3.8, 3.8], "optB88-vdW": [2.4, 2.8, 3.0], "spread": [1.2, 1.0, 0.8]}}, "at_400_C": {"the inhibitor": "By r²SCAN+rVV10, on TiN(100) the inhibitor stays unless it decomposes, and on SiO₂ it doesn't stay. On TiN(100) the layer's form lasts only if the H that it loses is carried off. On TiN(100) H₂ removes a better-held molecule of the layer in about 10^0 s (C₅H₄N* + H₂ → pyridine + H*, +0.8 eV). What that leaves can differ from the calculated gap. On TiN(100) no rate is given for the layer's loss by heat.", "without the inhibitor": "By r²SCAN+rVV10, on TiN(100) the precursor binds by 6.1 eV and stays, and is assumed to be taken up at every collision, which is an upper limit, as any barrier on its way in is left out. On TiN(100) its bound state already has a bond far longer than in the gas, and so is partly reacted. On SiO₂ the precursor is taken up by reacting (O–H* + MoOCl₄ → O–MoOCl₃* + HCl), at about 10^1 s⁻¹. On SiO₂ that reaction may have an easier way than the one that is given, so the rate may be too low. Its calculated uptake is at least tenfold faster on TiN(100) by all 3 methods. It's over 1 s⁻¹ on both by all 3 methods."}}, "run_times": {"about": "Measured hours of all the calculations that this pair draws on, most of which other records share. A card is a GPU.", "programs": ["dft", "dft", "PET-MAD-S 1.6.0", "simple-dftd3 1.7"], "r²SCAN+rVV10": {"core_hours": 1007.56}, "rev-vdW-DF2": {"core_hours": 94.51}, "optB88-vdW": {"core_hours": 120.98}, "HSE06-D3(BJ)": {"core_hours": 1.18, "card_hours": 0.07}, "ωB97M-V": {"core_hours": 3.91, "card_hours": 0.15}, "searches, and other runs": {"core_hours": 383.68, "card_hours": 0.19}}}